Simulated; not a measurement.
{"formula": "NbMnGa2", "space_group": "P4/mmm", "property": "plasma frequency and Fermi velocity", "method": {"name": "r²SCAN", "program": "The DFT code and BoltzTraP2 26.3.1", "known_error": "In our tests on 28 metals, its plasma frequencies missed the measured ones by 13% in the median and were mostly too high, most of all in the magnets Fe and FeSn, at 1.7 and 2.6 times the measured."}, "notes": ["BoltzTraP2 interpolated the bands from 163 irreducible k-points. The sums over the Fermi surface are at 300 K, without spin–orbit coupling. The plasma frequency is Drude's, unscreened. All electrons are taken to have one mean free path λ, which isn't calculated. Correlations that make electrons heavier are left out.", "These are the figures of the magnetic order that is given, and can change much with that order.", "The remaining notes are on the crystal's structure and ground state.", "r²SCAN can give a metal moments that are too large, or that the real one lacks, and can choose the wrong order."], "structure": {"cell": {"a": 3.971, "c": 3.898}, "sites": [["Nb", "1a", 0, 0, 0], ["Mn", "1c", 0.5, 0.5, 0], ["Ga", "2e", 0, 0.5, 0.5]], "relaxed_in": "r²SCAN", "starting_structure": "a calculated one from the Alexandria database"}, "values": {"plasma_frequency_eV": 3.67, "rms_fermi_velocity_1e5_m_per_s": 5.23, "resistivity_times_mean_free_path_1e-16_ohm_m2": 20.3, "lowest_plasma_frequency_eV": 3.4, "highest_plasma_frequency_eV": 4.16, "resistivity_times_mean_free_path_along_best_axis_1e-16_ohm_m2": 15.6, "resistivity_times_mean_free_path_along_worst_axis_1e-16_ohm_m2": 23.9}, "ground_state": {"method": "r²SCAN", "program": "dft", "energy_above_hull_meV_per_atom": 11, "magnetic_order": "antiferromagnetic"}, "notes_on_the_results": {"notes": ["The plasma frequency is 3.40 eV in the ab plane and 4.16 along c, with a root mean square of 3.67. On their own k-mesh, these sums have 0.29 states per eV and atom at the Fermi level.", "The resistivity times λ is 23.9 × 10⁻¹⁶ Ω m² in the ab plane and 15.6 along c, with a harmonic mean of 20.3."]}, "run_times": {"this_property": ["r²SCAN single point with band energies, 3 runs (8 atoms, 12×12×12 k-mesh, spin-polarised): from 17 s (bands at 66 k-points) to 26 s (bands at 320 k-points) on 16 vCPUs (AMD EPYC), summing to 61 s.", "BoltzTraP2, band interpolation and Boltzmann transport, 2 runs (8 atoms): 7 s (8 bands, 66 irreducible k-points) and 8 s (10 bands, 163 irreducible k-points) on 4 vCPUs (AMD EPYC).", "Together these used 17 vCPU-minutes."]}}